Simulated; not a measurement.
{"series": "The ions of RuCl2X2, in the gas", "what_changes": "the ligand X", "about": "These values are gathered from the members' own records, and the series may have further members that aren't given here. A pair of members is compared in the methods that have both. The methods disagree on it if two put it in opposite orders, each by more than any stated margin, and it's otherwise too close to tell if one is within that margin. Signs are counted likewise. A percentage is null where the mean size is within the margin. Agreement between methods doesn't show that they're right.", "quantities": [{"quantity": "the vertical ionisation energy, in eV", "methods_and_checks": ["Single points in PySCF, in a triple-zeta basis with diffuse functions (quadruple zeta for CCSD(T)), on ωB97X-D3(BJ) structures, with a shared spin–orbit shift and, unless the value is vertical, zero-point energy. A member may never have been made. The check that follows covers only the members that are marked as within it. On 24 measured vertical ionisation energies of transition metals' compounds (d⁰ and d¹⁰ halides and oxides, metallocenes and two carbonyls), ωB97M-V is off by a mean of 0.22 eV (2.3%), which passes the limit of 5% that was set beforehand, as do its trends."], "members": [{"member": "RuH2Cl2 (X = H)", "ωB97M-V": 10.17, "PBE0-D3(BJ)": 9.94, "r²SCAN-D4": 9.74, "B2GP-PLYP-D3(BJ)": 9.97, "CCSD(T)": 10.07}, {"member": "RuF2Cl2 (X = F)", "note": "The methods disagree on the spin of RuF2Cl2: the quintet is lower in PBE0-D3(BJ), r²SCAN-D4 and B2GP-PLYP-D3(BJ), by up to 0.23 eV. The relaxed RuF2Cl2 is taken as the triplet in every method. The singlet of RuF2Cl2 lies too close to its triplet to be sure of its spin.", "ωB97M-V": 10.63, "PBE0-D3(BJ)": 10.31, "r²SCAN-D4": 9.88, "B2GP-PLYP-D3(BJ)": 10.3, "CCSD(T)": 10.34}, {"member": "RuCl2Br2 (X = Br)", "ωB97M-V": 9.55, "PBE0-D3(BJ)": 9.18, "r²SCAN-D4": 8.85, "B2GP-PLYP-D3(BJ)": 8.95, "CCSD(T)": 9.22}], "agreement": {"margin": 0.05, "all methods": {"on_each_member's_sign": {"agree": 3, "disagree": 0}, "on_each_pair's_order": {"agree": 3, "disagree": 0}}, "PBE0-D3(BJ) against ωB97M-V": {"on_each_member's_sign": {"agree": 3, "disagree": 0}, "on_each_pair's_order": {"agree": 3, "disagree": 0}, "mean_difference": -0.307, "mean_absolute_difference_as_percent_of_the_mean_size": 3.0, "mean_absolute_difference_in_changes_between_members_as_percent_of_their_mean_size": 13.0}, "r²SCAN-D4 against ωB97M-V": {"on_each_member's_sign": {"agree": 3, "disagree": 0}, "on_each_pair's_order": {"agree": 3, "disagree": 0}, "mean_difference": -0.627, "mean_absolute_difference_as_percent_of_the_mean_size": 6.2, "mean_absolute_difference_in_changes_between_members_as_percent_of_their_mean_size": 29.6}, "B2GP-PLYP-D3(BJ) against ωB97M-V": {"on_each_member's_sign": {"agree": 3, "disagree": 0}, "on_each_pair's_order": {"agree": 3, "disagree": 0}, "mean_difference": -0.377, "mean_absolute_difference_as_percent_of_the_mean_size": 3.7, "mean_absolute_difference_in_changes_between_members_as_percent_of_their_mean_size": 37.0}, "CCSD(T) against ωB97M-V": {"on_each_member's_sign": {"agree": 3, "disagree": 0}, "on_each_pair's_order": {"agree": 3, "disagree": 0}, "mean_difference": -0.24, "mean_absolute_difference_as_percent_of_the_mean_size": 2.4, "mean_absolute_difference_in_changes_between_members_as_percent_of_their_mean_size": 21.3}}}, {"quantity": "the adiabatic ionisation energy, in eV", "methods_and_checks": ["Single points in PySCF, in a triple-zeta basis with diffuse functions (quadruple zeta for CCSD(T)), on ωB97X-D3(BJ) structures, with a shared spin–orbit shift and, unless the value is vertical, zero-point energy. A member may never have been made. Each ion has the lowest form that any start reached. Other isomers weren't searched for, and may lie lower. The check that follows covers only the members that are marked as within it. On 23 measured adiabatic ionisation energies of transition metals' compounds (small oxides, carbonyls, Cp compounds and three monofluorides), ωB97M-V is off by a mean of 0.22 eV (2.9%), which passes the limit of 5% that was set beforehand, as do its trends."], "members": [{"member": "RuH2Cl2 (X = H)", "note": "RuH2Cl2⁺ has 1 stretched or broken Ru–H bond (2.98 Å) and 1 new Cl–H contact at a bonding distance (1.29 Å). So this value isn't comparable with an intact ion's.", "ωB97M-V": 9.0, "PBE0-D3(BJ)": 9.05, "r²SCAN-D4": 9.28, "B2GP-PLYP-D3(BJ)": 9.14, "CCSD(T)": 9.11}, {"member": "RuF2Cl2 (X = F)", "note": "The methods disagree on the spin of RuF2Cl2: the quintet is lower in PBE0-D3(BJ), r²SCAN-D4 and B2GP-PLYP-D3(BJ), by up to 0.23 eV. The relaxed RuF2Cl2 is taken as the triplet in every method. The singlet of RuF2Cl2 lies too close to its triplet to be sure of its spin.", "ωB97M-V": 10.32, "PBE0-D3(BJ)": 10.13, "r²SCAN-D4": 9.85, "B2GP-PLYP-D3(BJ)": 9.94, "CCSD(T)": 10.19}, {"member": "RuCl2Br2 (X = Br)", "ωB97M-V": 9.5, "PBE0-D3(BJ)": 9.14, "r²SCAN-D4": 8.88, "B2GP-PLYP-D3(BJ)": 8.95, "CCSD(T)": 9.25}], "agreement": {"margin": 0.05, "all methods": {"on_each_member's_sign": {"agree": 3, "disagree": 0}, "on_each_pair's_order": {"agree": 2, "disagree": 1}}, "PBE0-D3(BJ) against ωB97M-V": {"on_each_member's_sign": {"agree": 3, "disagree": 0}, "on_each_pair's_order": {"agree": 3, "disagree": 0}, "mean_difference": -0.167, "mean_absolute_difference_as_percent_of_the_mean_size": 2.1, "mean_absolute_difference_in_changes_between_members_as_percent_of_their_mean_size": 31.1}, "r²SCAN-D4 against ωB97M-V": {"on_each_member's_sign": {"agree": 3, "disagree": 0}, "on_each_pair's_order": {"agree": 2, "disagree": 1}, "mean_difference": -0.27, "mean_absolute_difference_as_percent_of_the_mean_size": 4.8, "mean_absolute_difference_in_changes_between_members_as_percent_of_their_mean_size": 68.2}, "B2GP-PLYP-D3(BJ) against ωB97M-V": {"on_each_member's_sign": {"agree": 3, "disagree": 0}, "on_each_pair's_order": {"agree": 2, "disagree": 1}, "mean_difference": -0.263, "mean_absolute_difference_as_percent_of_the_mean_size": 3.7, "mean_absolute_difference_in_changes_between_members_as_percent_of_their_mean_size": 52.3}, "CCSD(T) against ωB97M-V": {"on_each_member's_sign": {"agree": 3, "disagree": 0}, "on_each_pair's_order": {"agree": 3, "disagree": 0}, "mean_difference": -0.09, "mean_absolute_difference_as_percent_of_the_mean_size": 1.7, "mean_absolute_difference_in_changes_between_members_as_percent_of_their_mean_size": 27.3}}}, {"quantity": "the adiabatic electron affinity, in eV", "methods_and_checks": ["Single points in PySCF, in a triple-zeta basis with diffuse functions (quadruple zeta for CCSD(T)), on ωB97X-D3(BJ) structures, with a shared spin–orbit shift and, unless the value is vertical, zero-point energy. A member may never have been made. Each ion has the lowest form that any start reached. Other isomers weren't searched for, and may lie lower. The check that follows covers only the members that are marked as within it. On 36 measured adiabatic electron affinities of transition metals' compounds (mostly oxides and carbonyls, with only two halides), ωB97M-V is off by a mean of 0.20 eV (9.8%), which passes the limit of 12% that was set beforehand, as do its trends."], "members": [{"member": "RuH2Cl2 (X = H)", "ωB97M-V": 2.82, "PBE0-D3(BJ)": 2.56, "r²SCAN-D4": 2.39, "B2GP-PLYP-D3(BJ)": 2.65, "CCSD(T)": 2.69}, {"member": "RuF2Cl2 (X = F)", "note": "The methods disagree on the spin of RuF2Cl2: the quintet is lower in PBE0-D3(BJ), r²SCAN-D4 and B2GP-PLYP-D3(BJ), by up to 0.23 eV. The relaxed RuF2Cl2 is taken as the triplet in every method. The singlet of RuF2Cl2 lies too close to its triplet to be sure of its spin.", "ωB97M-V": 4.65, "PBE0-D3(BJ)": 4.45, "r²SCAN-D4": 4.33, "B2GP-PLYP-D3(BJ)": 4.5, "CCSD(T)": 4.67}, {"member": "RuCl2Br2 (X = Br)", "ωB97M-V": 4.15, "PBE0-D3(BJ)": 3.99, "r²SCAN-D4": 3.86, "B2GP-PLYP-D3(BJ)": 3.71, "CCSD(T)": 4.09}], "agreement": {"margin": 0.05, "all methods": {"on_each_member's_sign": {"agree": 3, "disagree": 0}, "on_each_pair's_order": {"agree": 3, "disagree": 0}}, "PBE0-D3(BJ) against ωB97M-V": {"on_each_member's_sign": {"agree": 3, "disagree": 0}, "on_each_pair's_order": {"agree": 3, "disagree": 0}, "mean_difference": -0.207, "mean_absolute_difference_as_percent_of_the_mean_size": 5.3, "mean_absolute_difference_in_changes_between_members_as_percent_of_their_mean_size": 5.5}, "r²SCAN-D4 against ωB97M-V": {"on_each_member's_sign": {"agree": 3, "disagree": 0}, "on_each_pair's_order": {"agree": 3, "disagree": 0}, "mean_difference": -0.347, "mean_absolute_difference_as_percent_of_the_mean_size": 9.0, "mean_absolute_difference_in_changes_between_members_as_percent_of_their_mean_size": 7.7}, "B2GP-PLYP-D3(BJ) against ωB97M-V": {"on_each_member's_sign": {"agree": 3, "disagree": 0}, "on_each_pair's_order": {"agree": 3, "disagree": 0}, "mean_difference": -0.253, "mean_absolute_difference_as_percent_of_the_mean_size": 6.5, "mean_absolute_difference_in_changes_between_members_as_percent_of_their_mean_size": 15.8}, "CCSD(T) against ωB97M-V": {"on_each_member's_sign": {"agree": 3, "disagree": 0}, "on_each_pair's_order": {"agree": 3, "disagree": 0}, "mean_difference": -0.0567, "mean_absolute_difference_as_percent_of_the_mean_size": 1.8, "mean_absolute_difference_in_changes_between_members_as_percent_of_their_mean_size": 8.2}}}, {"quantity": "the peak of the total cross section for ionisation by electrons, in Å²", "methods_and_checks": ["The binary-encounter-Bethe (BEB) model, on PySCF's Hartree–Fock orbitals with its threshold moved to DFT's ionisation energy, or on G₀W₀'s levels from ωB97X-D3(BJ). Both have core potentials beyond Ne. On 1 measured peak cross section of a transition metal's compound, BEB on Hartree–Fock's levels is off by 0.30 Å² (2.0%), but that is too few to judge."], "members": [{"member": "RuH2Cl2 (X = H)", "BEB on Hartree–Fock's levels": 11.3, "BEB on G₀W₀'s levels": 13.3}, {"member": "RuF2Cl2 (X = F)", "note": "The methods disagree on the spin of RuF2Cl2: the quintet is lower in PBE0-D3(BJ), r²SCAN-D4 and B2GP-PLYP-D3(BJ), by up to 0.23 eV. The relaxed RuF2Cl2 is taken as the triplet in every method. The singlet of RuF2Cl2 lies too close to its triplet to be sure of its spin.", "BEB on Hartree–Fock's levels": 11.2, "BEB on G₀W₀'s levels": 13.7}, {"member": "RuCl2Br2 (X = Br)", "BEB on Hartree–Fock's levels": 17.3, "BEB on G₀W₀'s levels": 20.6}], "agreement": {"BEB on G₀W₀'s levels against BEB on Hartree–Fock's levels": {"on_each_member's_sign": {"agree": 3, "disagree": 0}, "on_each_pair's_order": {"agree": 2, "disagree": 1}, "mean_difference": 2.6, "mean_absolute_difference_as_percent_of_the_mean_size": 19.6, "mean_absolute_difference_in_changes_between_members_as_percent_of_their_mean_size": 21.3}}}, {"quantity": "the mean static electronic polarisability, in Å³", "methods_and_checks": ["ωB97M-V without its VV10 term, in PySCF, with all electrons in x2c-TZVPPall and diffuse functions. The polarisability is the electronic part alone, from the dipole in small static fields. The check that follows covers only the members that are marked as within it. On 16 measured polarisabilities (of hydrides, halides, three metallocenes and OsO4), ωB97M-V is off by a mean of 0.31 Å³ (3.6%), which passes the limit of 6% that was set beforehand, as do its trends."], "members": [{"member": "RuH2Cl2 (X = H)", "ωB97M-V": 10.6}, {"member": "RuF2Cl2 (X = F)", "note": "The methods disagree on the spin of RuF2Cl2: the quintet is lower in PBE0-D3(BJ), r²SCAN-D4 and B2GP-PLYP-D3(BJ), by up to 0.23 eV. The relaxed RuF2Cl2 is taken as the triplet in every method. The singlet of RuF2Cl2 lies too close to its triplet to be sure of its spin.", "ωB97M-V": 10.3}, {"member": "RuCl2Br2 (X = Br)", "ωB97M-V": 18.0}]}]}